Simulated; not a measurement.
{"formula": "HfO2", "space_group": "P2_1/c", "property": "point defect", "of": {"defect": "Na on Hf's site"}, "method": {"name": "HSE06 supercell at one k-point, with the atoms relaxed from where r²SCAN left them after a search in PBEsol, and corrected for its size, with r²SCAN's changes of energy in a larger supercell of 144 atoms", "program": "VASP 6.6.1, with our DFT code for the band gap and the permittivities, and pydefect 0.10.1 for the correction", "known_error": "This sort of defect wasn't checked systematically, but donors' levels deeper than 0.1 eV were 0.3 eV from measured ones on average, and anion vacancies' 0.5 eV; it binds localised holes less deeply than our study in r²SCAN, by up to 2 eV in the widest gaps; those tests had no larger supercell and no relaxation in the hybrid. This method failed a later check on impurities of many sorts, though it would have passed without the cases in Ge. It missed 11 of 52 measured levels, and we allowed at most a fifth. With each missed one put at a band edge, it was off by 17% of the gap on average, and a guess of mid-gap by 24%. That leaves out 54 more, which it hadn't settled or hadn't been run for. Of the 33 in hosts other than Ge it missed 2, and was off by 9%, against that guess's 24%."}, "notes": ["Charges from +1 to −3 were calculated, in a supercell of 72 atoms whose images lie 9.5 Å apart. There, at one mean-value k-point, away from Γ, VASP relaxed 55 defect structures with PBEsol, and then, with r²SCAN, the best at each charge that the defect held. A relaxation stops, often at its first step in the second functional, once it is predicted to gain under 4 meV more in the first or 8 meV in the second, and that gain is counted. One that runs out of steps may have up to 50 meV left. The size correction (after Kumagai and Oba) uses a static permittivity of 15 to 20 by axis.", "This Na has no valence electron left to give once the defect's charge is −3, so at −1 and +1 the further holes are on the host's atoms. Only the nearest neighbours are listed, so longer bonds may be left out.", "The remaining notes are on the crystal's structure and ground state.", "The gap in r²SCAN is typically 20 to 30% too narrow, by our tests."], "caution": "Some of these results are doubtful; see the notes after them.", "structure": {"cell": {"a": 5.115, "b": 5.181, "c": 5.296, "beta": 99.48}, "sites": [["Hf", "4e", 0.2238, 0.0419, 0.2918], ["O", "4e", 0.0519, 0.7424, 0.5216], ["O", "4e", 0.4302, 0.1667, 0.6556]], "relaxed_in": "r²SCAN", "starting_structure": "a measured one from the Crystallography Open Database"}, "values": {"host_band_gap_eV": 5.72, "stable_charges": [1, 0, -1, -3], "transition_levels": [{"charges": "+1/0", "above_valence_band_eV": 0.62, "below_conduction_band_eV": 5.1}, {"charges": "0/-1", "above_valence_band_eV": 1.45, "below_conduction_band_eV": 4.27}, {"charges": "-1/-3", "above_valence_band_eV": 1.57, "below_conduction_band_eV": 4.15}]}, "ground_state": {"method": "r²SCAN", "program": "our DFT code", "energy_above_hull_meV_per_atom": 0, "magnetic_order": "none"}, "notes_on_the_results": {"notes": ["VASP then relaxed the perfect cell and six of the defect's structures in HSE06, on the same lattice. The perfect cell's atoms moved by up to 0.01 Å, which gained 0.02 eV, and the defect's structures were given the same moves beforehand. The valence-band top is the perfect cell's highest level, moved by r²SCAN's step from its k-point to the true top. The gap of 5.72 eV is HSE06's by our DFT code on r²SCAN's structure, plus the 0.03 eV by which relaxing widened it at the cell's k-point. These values leave out spin–orbit coupling, which hardly changes the ground state's gap.", "With r²SCAN, VASP also relaxed the states that are stable or nearly so in a larger supercell, of 144 atoms whose images lie 12.4 Å apart, and corrected them likewise. That changed their energies by +0.03 eV at +1, +0.08 eV at −1, +0.02 eV at −2 and +0.05 eV at −3. HSE06 wasn't run in that cell, and its energies at those charges are given the same changes.", "As the Fermi level rises through the gap, the defect's charge goes from +1 to 0, then −1, then −3. (+1/0) lies 0.62 eV above the valence-band top and 5.10 eV below the conduction-band bottom. (0/−1) lies 1.45 eV above the valence-band top and 4.27 eV below the conduction-band bottom. (−1/−3) lies 1.57 eV above the valence-band top and 4.15 eV below the conduction-band bottom. It takes more than one electron at once (negative U), and there the charge −2 lies 0.21 eV higher.", "Counting from the valence-band top, the study from r²SCAN's energies, in HSE06's gap of 5.69 eV on r²SCAN's structure, has (+1/−1) unsettled at 0.87 eV; (−1/−2) unsettled at 1.20 eV; (−2/−3) at 1.64 eV. That study's energy at a charge of −2 isn't plain r²SCAN's, whose self-interaction tends to spread a carrier. The trapped hole's energy is taken from its orbital, as calculated in the same structure without that carrier. Not all of that study's levels are settled.", "At a charge of −3, it has 7 O at 2.19 to 2.47 Å, where Hf had 7 O at 2.04 to 2.25 Å. At a charge of −1, it has 7 O at 2.20 to 2.42 Å, where Hf had 7 O at 2.04 to 2.25 Å, and one O atom has moved 1.0 Å off its site, and two O have formed a bond of 1.47 Å. At a charge of 0, with one unpaired electron and 84% of the atoms' spin on two O, it has 7 O at 2.15 to 2.42 Å, where Hf had 7 O at 2.04 to 2.25 Å, and lies 0.3 Å off the site, and one O atom has moved 1.1 Å off its site, and two O have formed a bond of 1.32 Å. At a charge of +1, it has 5 O at 2.05 to 2.18 Å, where Hf had 7 O at 2.04 to 2.25 Å (of which 2 O are now 2.52 to 2.56 Å away), and lies 0.7 Å off the site, and one O atom has moved 1.5 Å off its site, and two O have formed a bond of 1.39 Å.", "The defect's own relaxation in HSE06 gained 0.10 eV at +1, 0.08 eV at 0, 0.03 eV at −1, 0.02 eV at −2 and 0.01 eV at −3. With self-interaction taken out, the study in r²SCAN traps a hole 1.64 eV from the valence-band top, at a charge of −2. Methods can differ by half an eV or more on such a carrier, even on one structure.", "The following capture's numbers are only for information, and aren't settled, since one of its two states isn't counted as stable. At a charge of −1 the defect can capture an electron from the conduction-band bottom, which frees 3.94 eV. The atoms then move, by 8.5 amu^½ Å in mass-weighted distance, and give 4.06 eV to phonons, which is more than that, so it gives off no light. Of that relaxation, 0.29 eV is the correction for the cell's size, mostly for the ions' polarisation beyond it. The motion and its forces are only those within the cell. By the forces that set off that motion, the phonons' mean energy is 47 meV, and so the Huang–Rhys factor is 87. The two states' parabolas cross 0.00 eV up, which is the classical barrier to capture without light. Any error in HSE06's gap passes into these energies. This capture is at the level (−1/−2), 1.78 eV above the valence-band top and 3.94 eV below the conduction-band bottom. That isn't among the levels above, since the state at a charge of −2 misses being stable by 0.21 eV where it comes nearest. In that state, with one unpaired electron and 89% of the atoms' spin on two O, it has 7 O at 2.20 to 2.46 Å, where Hf had 7 O at 2.04 to 2.25 Å.", "HSE06 often makes so wide a gap too narrow, by a few tenths of an eV or, in the widest, by over 2 eV, so levels may lie further from one edge or both than is given, and one just inside the true gap may be missed.", "The functionals HSE06 and DD-RSH-CAM agree that this defect can turn positive (a donor level) or negative (an acceptor level), and that it is stable at a charge of +1, 0, −1 and −3. A level counts here however deep it is, and needn't dope the crystal. Further charges may be stable in DD-RSH-CAM. The defect has no settled list of charges in r²SCAN. Of the levels that can be compared, (+1/0) differs most: HSE06 and DD-RSH-CAM put it 11% and 20% of the way up their gaps, and differ by 9% of the gap. Levels that aren't settled in r²SCAN are left out of this comparison, and the functionals may differ more on those. These results aren't independent: each hybrid starts from r²SCAN's structures and spins and tries no other charge, and r²SCAN takes HSE06's band edges.", "Across a series of dopants on Hf's site in this crystal, r²SCAN and HSE06 agree on the trend of the levels that both give as values. Among 7 dopants, 18 pairs of those levels have the same charges and lie at least 5% of the gap apart in some functional, and both put 18 of these pairs in the same order. That leaves out any level that one of them doesn't settle, on which they may agree less. On whether a dopant can turn positive, negative, both or neither anywhere in the gap, they agree for 7 of the 7 whose stable charges both give. DD-RSH-CAM has too few of those levels to be compared."]}, "run_times": {"this_property": ["Our DFT code, r²SCAN single point (12 atoms, 72 k-points): 15 s on 4 vCPUs (Intel Xeon).", "Our DFT code, HSE06 single point with band energies (12 atoms, 40 k-points, bands at 5 k-points): 63 s on 16 vCPUs (Intel Xeon).", "Our DFT code, r²SCAN single point with band energies (12 atoms, 126 k-points, bands at 4 k-points): 15 s on 4 vCPUs (Intel Xeon).", "Our DFT code, r²SCAN DFPT Γ-point phonons, permittivity and Born charges with their ground state (12 atoms, 72 k-points, further k-points of its own for the field's response): 29 s on 16 vCPUs (Intel Xeon).", "pydefect, finite-size charge corrections, 75 runs: 1 to 6 s each on 4 vCPUs, summing to 3.1 min.", "Its runs, timed or not, include those on the perfect crystal, and the semilocal search for the defect's structures."]}}